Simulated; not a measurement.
{"formula": "CaIn2P2", "space_group": "P6_3/mmc", "property": "point defect", "of": {"defect": "O on P's site"}, "method": {"name": "HSE06 supercell at one k-point, with the atoms held where r²SCAN left them after a search in PBEsol, and corrected for its size", "program": "VASP 6.6.1, with our DFT code for the band gap and the permittivities, and pydefect 0.10.1 for the correction", "known_error": "Twenty donors' levels were 0.13 eV from measured ones on average, but the eight deeper than 0.1 eV were 0.3 off and the worst 1.2."}, "notes": ["Charges from +1 to −3 were calculated, in a supercell of 70 atoms whose images lie 10.7 Å apart. There, at one mean-value k-point, away from Γ, VASP relaxed 21 defect structures with PBEsol, and then, with r²SCAN, the best at each charge that the defect held. A relaxation stops, often at its first step in the second functional, once it is predicted to gain under 4 meV more in the first or 8 meV in the second, and that gain is counted. One that runs out of steps may have up to 50 meV left. The size correction (after Kumagai and Oba) uses a static permittivity of 15.9 to 19.5 by axis.", "Only the nearest neighbours are listed, so longer bonds may be left out."], "caution": "Some of these results are doubtful; see the notes after them.", "values": {"host_band_gap_eV": 1.12, "stable_charges": null, "transition_levels": [{"charges": "+1/-1", "above_valence_band_eV": null, "below_conduction_band_eV": null}, {"charges": "-1/-2", "above_valence_band_eV": 0.83, "below_conduction_band_eV": 0.29}, {"charges": "-2/-3", "above_valence_band_eV": 0.91, "below_conduction_band_eV": 0.21}]}, "structure": {"cell": {"a": 4.048, "c": 17.479}, "sites": [["Ca", "2a", 0, 0, 0], ["In", "4f", "1/3", "2/3", 0.1701], ["P", "4f", "1/3", "2/3", 0.6027]], "relaxed_in": "r²SCAN", "starting_structure": "a measured one from the Crystallography Open Database"}, "ground_state": {"method": "r²SCAN", "program": "our DFT code", "energy_above_hull_meV_per_atom": 0, "magnetic_order": "none"}, "notes_on_the_results": {"notes": ["VASP then ran HSE06 on four of the defect's structures and on the perfect cell, with the atoms held. Those are the states that were stable in r²SCAN or might become so, and the hybrid hasn't tested any other charge. The valence-band top is the perfect cell's highest level, moved by r²SCAN's step from its k-point to the true top, and the gap of 1.1 eV is HSE06's by our DFT code.", "As the Fermi level rises through the gap, the defect's charge seems to go from +1 to −1, then −2, then −3. (+1/−1) isn't settled: at a charge of 0, not every starting structure settled in the search for a distortion that traps its hole. Whatever that state's energy, the charges +1 and −1 cross 0.25 eV above the valence-band top and 0.87 eV below the conduction-band bottom, so the acceptor level is at least that deep. The charge of +1 may not be stable at all, since the state at a charge of 0 may lie lower. (−1/−2) lies 0.83 eV above the valence-band top and 0.29 eV below the conduction-band bottom. (−2/−3) lies 0.91 eV above the valence-band top and 0.21 eV below the conduction-band bottom.", "Counting from the valence-band top, the study from r²SCAN's energies, in the same gap, has (+1/−1) unsettled at 0.21 eV; (−1/−2) at 0.77 eV; (−2/−3) at 0.86 eV.", "At a charge of +1, it has 3 In at 2.44 to 2.50 Å and 3 Ca at 2.78 Å, where P had 3 In at 2.62 Å and 3 Ca at 2.95 Å. At a charge of −1, it has 3 Ca at 2.22 Å, where P had 3 In at 2.62 Å and 3 Ca at 2.95 Å (of which 3 In are now 2.97 to 3.02 Å away), and lies 1.1 Å off the site. At a charge of −2, with one unpaired electron and 49% of the atoms' spin on three In, it has 3 Ca at 2.18 Å, where P had 3 In at 2.62 Å and 3 Ca at 2.95 Å (of which 3 In are now 2.86 to 3.20 Å away), and lies 1.2 Å off the site. At a charge of −3, it has 3 Ca at 2.15 Å and 1 In at 2.81 Å, where P had 3 In at 2.62 Å and 3 Ca at 2.95 Å (of which 2 In are now 3.30 Å away), and lies 1.3 Å off the site, and one In atom has moved 0.8 Å towards the defect's site.", "That near the conduction-band bottom, and at so high a charge, (−1/−2) and (−2/−3) may not lie in the gap at all, given the error of the correction for the cell's size. Not every starting structure settled in the search for a distortion that traps a hole at a charge of −1, so a lower state at a charge of 0 may have been missed.", "The charge −2 is stable by only 0.04 eV, which is within this method's error, so it may not be stable at all.", "The remaining notes are on the crystal's structure and ground state.", "At its size, the gap in r²SCAN is typically 20 to 40% too narrow, by our tests, and can be under half the real one."]}, "run_times": {"this_property": ["Our DFT code, r²SCAN single point (10 atoms, 72 k-points): 11 s on 4 vCPUs (Intel Xeon Platinum 8488C).", "Our DFT code, HSE06 single point with band energies (10 atoms, 98 k-points, bands at 3 k-points): 84 s on 16 vCPUs (AMD EPYC).", "Our DFT code, r²SCAN single point with band energies (10 atoms, 98 k-points, bands at 4 k-points): 9 s on 4 vCPUs (AMD EPYC).", "Our DFT code, r²SCAN DFPT Γ-point phonons, permittivity and Born charges with their ground state (10 atoms, 128 k-points, further k-points of its own for the field's response): 95 s on 16 vCPUs (Intel Xeon).", "pydefect, finite-size charge corrections, 27 runs: 2 to 3 s each on 4 vCPUs, summing to 58 s.", "Its runs, timed or not, include those on the perfect crystal, and the semilocal search for the defect's structures."]}}